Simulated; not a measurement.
{"film": "amorphous In–Ga oxide (In:Ga = 2:1)", "defect": "one added F", "series": "Added F atoms in amorphous In–Ga oxide (In:Ga = 2:1), from site to site", "method": "Plane-wave PAW DFT in our DFT code, at the one k-point (¼, ¼, ¼) and at the film's own fixed lattice. r²SCAN found the structures, with the middle of a smooth cutoff at 330 eV in the searches and then at 540 eV. HSE06, DD-PBE0 and HISS are single points at those structures, at 510 eV. DD-PBE0 has 1/ε∞ = 0.259 of exact exchange, by the film's calculated ε∞, and HISS is a double range-separated hybrid. An even number of electrons was relaxed without spin, and then tested for a lower magnetic state in r²SCAN, but not in the hybrids. \"HSE06, relaxed\" is no single point, but has each structure converged again in HSE06. At each charge DFT relaxed starting structures about the site. Where a first round of those gave a form of the wanted sort, with an even number of electrons, a learned potential proposed more. The lowest form of that sort was taken, which needn't be the lowest in the cell. Where hops were searched, it then settled, step by step, into any lower minimum that it reaches with its charge kept, either over less than 0.2 eV or, if that minimum is no hop away, by a way no higher than its lowest hop. The film wasn't annealed about it. Only the ion F⁻ was searched, between the film's atoms or in the place of an O that it pushes out. The first starts lay within about 3.5 Å of the chosen O, and were followed wherever they relaxed to. A formation energy has the Fermi level at the same method's conduction edge, counts F from ½F₂ at rest, and has Kumagai and Oba's correction for a charge's images. The edges are from a 2×2×2 mesh through Γ. Electrons that spread over more than a quarter of the atoms are the band's, and give no value. Atoms' charges and spins, lengths and harmonic wavenumbers are r²SCAN's, the last with all but the defect's own atoms held. A free energy adds the ideal gases, those atoms' modes and an O₂'s spin states, less the chosen O's three modes for each O of the film that those atoms include or replace, and no other change in the film's vibrations or edges. To see whether the glass itself had relaxed, each of r²SCAN's forms was undone and relaxed, which can miss a gain. A form one hop away wasn't, and may include one. It's the end of a hop that was recorded, and others may end lower. In, Ga and Zn count as bonded to O, F or N within 2.65, 2.35 and 2.5 Å, and to Cl within 0.35 more. Two anions are bonded within 2.1 Å, or 2.3 with Cl. A metal's count of O leaves out an added O₂. Its bond to O is broken or made if it passes that length by 0.15 Å on both sides. Coordinates are in Å from the middle of the defect's anions, or from the O that has most of a lone hole, as are a form's distances to the chosen site and to other forms. The film's change leaves out any atom that is added or taken out, with its bonds.", "film's_making": "The film is modelled by 8 cubic, periodic and stoichiometric cells of 180 atoms, with no surface and no hydrogen of their own. A learned potential cooled each from a melt, at 10 K/ps from 1,900 to 700 K, at no pressure. r²SCAN relaxed the cells to zero pressure, though a cube keeps a shear stress of about 1 GPa, and aged them: it put a vacancy (neutral, and +2) or a proton at each O, or a hydride beside each metal atom, relaxed, undid that and relaxed again, and kept any form that was over 0.04 eV lower with no O–O or metal–metal bond. A wider search can still find lower ones. A sputtered or ALD film isn't made so, and its structure may differ.", "known_errors": "At 30 sites of ten such defects in three compositions, r²SCAN's search was repeated with up to twice the starts and other random shakes. Of their 55 forms, 51 kept their energy within 0.05 eV. The other four differed by 0.3 to 0.5 eV (20 to 35% of r²SCAN's mean gap), two each way, so a search can miss a lower form. In cells four times as large, relaxed again in r²SCAN at the lower cutoff and with no new search, 55 formation energies moved by 0.13 eV, and 39 levels by 0.12 (root mean squares; both about 9% of that gap). Those of charged added O, of two holes and of two trapped electrons moved by up to 0.5. At the same structures, 16 r²SCAN levels differed in VASP by 0.04 eV, and 47 formation energies by 0.08 (root mean squares; 3 and 6% of that gap).", "lab_check": "No energy or level of this defect in an amorphous film was compared with a measurement, so those and their trends with composition are unchecked. In crystals, the enthalpies of making ZnF₂ and GaF₃ from their metals' oxides and F₂, with O₂ given off, were compared with measured ones, at 298 K and with r²SCAN's harmonic modes. HSE06's were 2.5% off (0.05 eV for each F; a root mean square), within our bar of 0.2 eV, r²SCAN's and DD-PBE0's 3%, and HISS's 6%. HSE06's gap of amorphous InGaZnO₄ is 21% under measured ones, and DD-PBE0's and HISS's are 8 to 9% over.", "cell": {"atoms": "In48 Ga24 O108", "side_Å": 13.11, "film's_density_g/cm³": 6.44}, "site": "cell 8, site 142, an O that was chosen at random, apart from its cell's others, though its defect then led to a lower form of the cell", "cell's_gap_eV": {"r²SCAN": 1.2, "HSE06": 2.22, "DD-PBE0": 3.0, "HISS": 3.2, "HSE06, relaxed": 2.26}, "calculated_static_permittivity_in_the_correction": 14.8, "charges": [{"charge": "−1", "starting_structures": "45", "it_is": "a fluoride ion", "its_anions": [{"atom": "F", "its_metals_(and_how_many_O_each_has)": "In at 2.11 Å (5 O), In at 2.35 Å (6 O), In at 2.45 Å (5 O)", "Bader_charge_e": -0.8}], "from_the_chosen_site_Å": 4.7, "film's_change": {"furthest_move": "O by 1.88 Å", "move_over_0.5_Å": "4 O", "bonds_broken": "3 In–O and 2 Ga–O", "bonds_made": "4 In–O and 2 Ga–O"}, "atoms_within_3.5_Å_xyz": "F 0.00 0.00 0.00; In -0.18 1.98 0.69; In 2.17 -0.89 -0.20; In -0.44 -0.86 2.26; O 1.05 -1.87 1.35; O 1.69 0.25 -1.97; Ga 0.03 0.97 -2.58; O -0.24 2.43 -1.38; O -1.39 1.05 2.34; O -1.33 -2.33 -1.18; O 1.16 1.49 2.31; O -2.35 -1.30 1.51; O -2.86 1.52 0.17; O 1.60 -2.70 -1.36", "its_own_atoms'_wavenumbers_cm⁻¹": [401, 255, 209], "formation_energy_eV": {"r²SCAN": -3.05, "HSE06": -2.8, "DD-PBE0": -3.15, "HISS": -3.33, "HSE06, relaxed": -2.79}, "of_which_the_images'_correction_in_r²SCAN_eV": 0.06, "to_add_for_a_free_energy_eV": {"against": "1 bar of F₂", "100 °C": 0.33}}], "notes": ["Adding this defect and undoing it lowered the cell by 0.10 eV in r²SCAN, so the search began again from the lower cell, in which the chosen O may have moved, and all values are counted from that.", "At charge −1, this is the form into which it settled while its hops were searched, 0.07 eV under the first search's lowest in r²SCAN."], "note_on_the_runs": "A run of rough relaxations has up to four, with the time of all and the steps of the longest.", "run_times": ["rough r²SCAN relaxations of a search, in our DFT code, 35 runs (180 to 181 atoms): 106 to 2,203 s each on 4 vCPUs (AMD EPYC, AMD EPYC 9755, Intel Xeon).", "relaxations with a learned potential, and not DFT, 2 runs (181 atoms): 4 to 9 s each on one shared H100.", "r²SCAN relaxation and single point, in our DFT code, 5 runs (180 to 181 atoms): 176 to 301 s each on 8 vCPUs (AMD EPYC, Intel Xeon 6975P-C).", "single points in HSE06, DD-PBE0, HISS, with the search for lower states, in our DFT code, 3 runs (180 to 181 atoms): 42 to 50 s each on one H100.", "HSE06 relaxation and single point, in our DFT code, 3 runs (180 to 181 atoms): 23 to 31 s each on one H100.", "r²SCAN force constants by finite differences, in our DFT code, 4 runs (180 to 181 atoms): 214 to 402 s each on 8 vCPUs (AMD EPYC, AMD EPYC 9755).", "the molecule F₂ in each method, with its modes, in our DFT code (2 atoms): 170 s on 8 vCPUs (AMD EPYC).", "rough r²SCAN relaxations of a search, in our DFT code (180 atoms): 48 s on 8 vCPUs (AMD EPYC).", "single points in r²SCAN, HSE06, DD-PBE0, HISS, with the search for lower states, in our DFT code (180 atoms): 136 s on one H100.", "single points in HSE06, with the search for lower states, in our DFT code (180 atoms): 49 s on one H100."]}